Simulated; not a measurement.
{"formula": "Cu5Ga", "space_group": "P-62m", "property": "optical response and colour of a metal", "method": {"name": "r²SCAN", "program": "dft", "known_error": "In our tests on 21 metals, its reflectance near 633 nm missed the measured one by 4 percentage points in the median, but by 19 to 28 in copper, TiN and AuAl₂, and in an earlier test by 38 in VN."}, "notes": ["The spectrum is that of independent particles, without local fields or spin–orbit coupling. The free electrons' damping isn't calculated, but taken as 0.1 eV. The transitions between bands are smeared by 0.1 eV, and their lifetimes, which would smooth peaks and dips, are left out.", "A reflectance is a flat surface's at normal incidence, and the colour is that of its mirror reflection in daylight. They and ε are means over polarisations. The film is free-standing and has that mean ε, and the sunlight is AM1.5G. The sphere is far smaller than the wavelength, and a value for a range is a mean over photon energy.", "r²SCAN puts the filled d bands of Cu too high, so any transitions from them begin too low, in a true metal by some tenths of an eV.", "The lowest plasmon is taken as the first energy at which ε₁ rises through zero with an ε₂ under 2, or under 5 if that zero is sharp. The strongest peak of energy loss can lie far higher. Over 8 eV ε₁ often grazes zero, so the plasmon can be many eV wide, and another zero could have counted. Its energy hasn't been tested against measurement."], "values": {"unscreened_plasma_energy_of_free_electrons_eV": 8.0, "least_unscreened_plasma_energy_over_polarisations_eV": 7.48, "polarisation_of_plasmon_and_onset": "along c", "lowest_plasmon_eV": 13.07, "interband_onset_eV": null, "reflectance_percent": {"450 nm": 59, "550 nm": 75, "633 nm": 84, "650 nm": 85}, "permittivity_at_633_nm": {"ε1": -19, "ε2": 8.8}, "interband_ε2": {"0.5 eV": 33, "0.75 eV": 20, "1 eV": 31, "1.25 eV": 36, "1.5 eV": 28, "2 eV": 7.5, "3 eV": 6.8, "5 eV": 6.7}, "plasmonic_quality_−ε1/ε2_at_633_nm": 2.2, "colour_CIELAB": {"L*": 90, "a*": 2, "b*": 13, "C*": 13}, "sunlight_absorbed_by_an_opaque_piece_percent": 22, "daylight_through_a_10_nm_film_percent": 37, "width_of_hyperbolic_range_eV": 0.0, "absorption_of_a_small_sphere_in_water_um2_per_um3": {"400 to 700 nm": 24, "700 to 1350 nm": 2.1}, "mean_interband_ε2_from_800_to_2500_nm": 29}, "structure": {"cell": {"a": 4.433, "c": 4.188}, "sites": [["Cu", "2c", "1/3", "2/3", 0], ["Cu", "3g", 0.335, 0, 0.5], ["Ga", "1a", 0, 0, 0]], "relaxed_in": "r²SCAN", "starting_structure": "a guess, made by putting other elements into another crystal's structure, and relaxing or resizing it with learned potentials"}, "ground_state": {"method": "r²SCAN", "program": "dft", "energy_above_hull_meV_per_atom": 0, "magnetic_order": "none"}, "notes_on_the_results": {"notes": ["The free electrons' plasma energy is 8.00 eV (7.5 across c and 9.0 along c). The plasmon is given for light polarised along c, where the crystal conducts best. With the transitions between bands, the lowest plasmon lies at 13.07 eV, where that polarisation's ε₁ rises through zero and ε₂, with the free electrons' part, is 1.3.", "Up to 8 eV, the mean ε₂ of the transitions between bands has local peaks of 33 at 0.5 eV and 38 at 1.2 eV. For light polarised along c, the ε₂ of the transitions between bands is already over 1 at 0.3 eV, the lowest energy that is looked at, so no onset is given. A clear window, in which it stays under 1 just above the plasmon, is looked for only where the plasmon lies under 5 eV.", "The absorption of a small sphere of it in water has no strong, clear peak between 0.5 and 5 eV, but rises to 69 μm² per μm³ by 5 eV. The sphere's plasmon needs ε₁ near −3.5 and a small ε₂.", "From 4.12 eV to 4.26 eV, ε₁ is negative for one polarisation and positive for another. But to count as hyperbolic it has to be larger in size than ε₂ in both, and no such range is 0.05 eV wide. Within that stretch it comes nearest at 4.20 eV, where ε is 0.12 + 7.6i across c and −2.5 + 5.7i along c."]}, "run_times": {"this_property": ["r²SCAN single point with independent-particle optics (6 atoms, 1,100 k-points, 24 empty bands, k·p interpolation between the k-points): 12 min on 4 vCPUs (AMD EPYC)."]}}